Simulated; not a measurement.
{"formula": "AgSn4(PO4)6", "space_group": "P-1", "property": "lattice thermal conductivity", "of": {"temperature_K": 300}, "method": {"name": "the phonons' Boltzmann equation with three-phonon, four-phonon and isotope scattering but none by spins, and wave-like tunnelling between branches, on forces from r²SCAN", "program": "The DFT code, and phono3py 4.13, with our own scripts for the force constants, the four-phonon rates and the isotopes' scattering", "known_error": "In our test of r²SCAN near 300 K on 44 crystals that are bonded in three dimensions, it lay typically 13% above single crystals' measured values and 50% above polycrystals', and one in ten was off by a factor of 2. None of those was a metal or a magnet, or held hydrogen. Our first tests had four-phonon rates from the quartic constants alone. With this record's method, on r²SCAN's or r²SCAN+rVV10's forces from the DFT code, 68 crystals' conductivities near 300 K lay a median of 12% above their measured values, and missed them by a factor of 1.3 on average. Most of those have no molecular ion."}, "notes": ["The crystal is taken as perfectly ordered, and any mixing of its elements on one kind of site, as in a solid solution, would usually lower the conductivity, and greatly if their masses differ widely.", "The conductivity is a mean over directions, for the perfect lattice as it is at 0 K, whether or not that survives to this temperature.", "The force constants were fitted to the forces in 142 randomly displaced supercells, without the long-range forces of Born charges, for which the crystal's gap in r²SCAN is too narrow.", "The forces are those of the ferromagnetic state that was calculated, at 0 K. Heat that the spins carry is left out, and so is their scattering of phonons. That scattering would lower the lattice's part, above all where the spins are disordered. In our test at 300 K, MnF₂, MnO and MnTe, and NiO and Fe₂O₃ with a U, came out at 0.7 to 1.4 times their measured conductivities, but Cr₂O₃ at 3.4 times.", "The strongest bonds set the cubic forces' share, which says little of a loosely held atom.", "The carriers' medians are weighted by the heat that each mode carries, and that of the free path needn't be the product of the other two. These medians follow whichever modes still carry the heat, so more scattering can raise them.", "Branches are counted from the lowest at each wavevector.", "The phonons' mesh has 125 wavevectors, and a listed mode's share of the heat is that of all its equivalent wavevectors together. The modes nearest Γ also stand for the longer waves that the mesh misses, so their shares, and those of the lowest frequencies, depend on the mesh.", "Tunnelling between branches is in the conductivity, and is left out of the shares of the heat and of the medians.", "An element's sites are numbered in the order in which the structure lists them.", "The heat capacity and the diffusivity too are the vibrations' alone.", "Wavevectors q are in the reciprocal axes of the conventional cell.", "The values leave out spin–orbit coupling.", "The remaining notes are on the crystal's structure and ground state.", "r²SCAN can choose the wrong magnetic order, or give one to a crystal that really has none."], "caution": "The crystal's structure or ground state is in some doubt; see the notes after the results.", "structure": {"cell": {"a": 8.413, "b": 8.475, "c": 8.829, "alpha": 89.48, "beta": 62.16, "gamma": 60.27}, "sites": [["Ag", "1a", 0, 0, 0], ["Sn", "2i", 0.291, 0.3584, 0.0609], ["Sn", "2i", 0.2961, 0.8535, 0.5603], ["P", "2i", 0.2135, 0.7537, 0.2342], ["P", "2i", 0.2165, 0.5375, 0.7507], ["P", "2i", 0.4981, 0.0374, 0.2497], ["O", "2i", 0.0006, 0.0987, 0.76], ["O", "2i", 0.0303, 0.5154, 0.8052], ["O", "2i", 0.1507, 0.7374, 0.7276], ["O", "2i", 0.1931, 0.8246, 0.4038], ["O", "2i", 0.2404, 0.5625, 0.2298], ["O", "2i", 0.2731, 0.524, 0.8941], ["O", "2i", 0.3322, 0.1769, 0.2081], ["O", "2i", 0.3396, 0.159, 0.886], ["O", "2i", 0.364, 0.8898, 0.7504], ["O", "2i", 0.369, 0.0289, 0.4385], ["O", "2i", 0.3864, 0.7551, 0.0663], ["O", "2i", 0.4101, 0.3872, 0.5724]], "relaxed_in": "r²SCAN", "starting_structure": "a guess, made by putting other elements into another crystal's structure, and relaxing or resizing it with learned potentials"}, "values": {"conductivity_W_per_m_K": 1.7, "conductivity_by_axis_W_per_m_K": {"a": 1.6, "b": 1.7, "c": 1.9}, "principal_conductivities_W_per_m_K": [1.5, 1.8, 1.9], "isotopically_pure_conductivity_W_per_m_K": 1.7, "conductivity_in_100_nm_grains_W_per_m_K": 1.5, "conductivity_by_axis_within_one_100_nm_grain_W_per_m_K": {"a": 1.4, "b": 1.4, "c": 1.6}, "frequency_below_which_heat_is_carried_in_100_nm_grains_cm-1": {"50%": 59, "90%": 189}, "percent_of_heat_by_the_lowest_three_branches_in_100_nm_grains": 53, "lattice_thermal_diffusivity_mm2_per_s": 0.84, "isochoric_heat_capacity_MJ_per_m3_K": 2.06, "heat_carriers": {"median_free_path_nm": 16, "median_speed_km_per_s": 2.6, "median_lifetime_ps": 5.4, "percent_of_heat_capacity_that_carries_half_the_heat": 0.51}, "frequency_below_which_heat_is_carried_cm-1": {"50%": 50, "90%": 167}, "percent_of_heat_by_frequency_cm-1": {"0 to 50": 50, "50 to 100": 26, "100 to 150": 12, "150 to 200": 5, "200 to 250": 2, "250 to 300": 2, "over 300": 3}, "percent_of_heat_by_branch": {"1": 18, "2": 31, "3": 13, "4": 3, "5": 3, "6": 2, "7 to 105": 30}, "modes_that_carry_the_most_heat": [{"branch": 2, "at": "q = (1/5, 0, 1/5)", "equivalent_wavevectors": 2, "frequency_cm-1": 37, "speed_km_per_s": 3.7, "lifetime_ps": 22, "percent_of_heat": 5.9}, {"branch": 2, "at": "q = (1/5, 1/5, 0)", "equivalent_wavevectors": 2, "frequency_cm-1": 36, "speed_km_per_s": 3.9, "lifetime_ps": 16, "percent_of_heat": 5.0}, {"branch": 2, "at": "q = (0, 1/5, 0)", "equivalent_wavevectors": 2, "frequency_cm-1": 34, "speed_km_per_s": 3.4, "lifetime_ps": 20, "percent_of_heat": 4.6}, {"branch": 1, "at": "q = (0, 1/5, 0)", "equivalent_wavevectors": 2, "frequency_cm-1": 34, "speed_km_per_s": 3.7, "lifetime_ps": 14, "percent_of_heat": 3.5}, {"branch": 2, "at": "q = (0, 0, 1/5)", "equivalent_wavevectors": 2, "frequency_cm-1": 35, "speed_km_per_s": 3.9, "lifetime_ps": 12, "percent_of_heat": 3.4}, {"branch": 3, "at": "q = (0, 1/5, 0)", "equivalent_wavevectors": 2, "frequency_cm-1": 51, "speed_km_per_s": 4.7, "lifetime_ps": 7.5, "percent_of_heat": 3.2}, {"branch": 3, "at": "q = (0, 0, 1/5)", "equivalent_wavevectors": 2, "frequency_cm-1": 48, "speed_km_per_s": 4.7, "lifetime_ps": 6.6, "percent_of_heat": 2.7}, {"branch": 2, "at": "q = (1/5, 0, 0)", "equivalent_wavevectors": 2, "frequency_cm-1": 33, "speed_km_per_s": 2.9, "lifetime_ps": 16, "percent_of_heat": 2.5}], "heat_capacity_weighted_anharmonic_linewidth_percent_of_frequency": 2.5, "cubic_forces_at_classical_thermal_displacements_percent_of_harmonic": 14, "four_phonon_percent_of_heat_carrying_phonons_scattering": 13, "tunnelling_percent_of_conductivity": 23}, "ground_state": {"method": "r²SCAN", "program": "dft", "energy_above_hull_meV_per_atom": 16, "magnetic_order": "ferromagnetic", "kind_of_order_is_decided_in_this_method": false}, "notes_on_the_results": {"notes": ["The isotopes' scattering is by Tamura's formula, with each atom's density of modes from our own sum over 9,523 wavevectors, in place of phono3py's widths.", "The four-phonon rates are our own sum of the golden rule. Beside the quartic constants, their amplitude has the cubic ones in second order, which cancel much of the quartic term where stiff bonds swing.", "Resonances, which the three-phonon rates already count, are subtracted from the four-phonon ones, and a rate that then falls below zero is set to zero.", "The direction of the lowest principal value lies 24° from a.", "The conductivity would be 13% higher without four-phonon scattering, and unchanged in the relaxation-time approximation.", "Our own correction for the longest sound waves, which phono3py's mesh samples poorly, gives 16% of the conductivity.", "The grains' walls are taken to scatter every phonon. The conductivity in grains includes 0.41 W/(m K) of tunnelling, which was calculated again with the walls' scattering added to the modes' widths. The values by axis within one grain include tunnelling.", "Tunnelling isn't calculated again for the mean values without four-phonon scattering and with one isotope of each element, but is held at 0.40 W/(m K).", "By the fitted force constants, the lowest optical mode at Γ is 64 cm⁻¹, moving the atoms mostly along b, with 87% of its kinetic energy on Ag; and the lowest mode of the waves that double the cell, at q = (1/2, 1/2, 0), is 45 cm⁻¹, with 69% of its kinetic energy on O (15% on O11 and 11% on O8), 17% on P (10% on P3) and 14% on Sn. A mode can be low because its atoms are heavy, so these shares needn't show which atom is held most loosely.", "A separate calculation of its harmonic spectrum, by frozen waves, found no imaginary mode at its own wavevectors.", "The remaining notes are on the crystal's structure and ground state.", "The crystal's relaxation began in space group R-3 with 35 atoms in the primitive cell, and didn't keep that symmetry.", "The magnetic order is undecided, since the lowest states are too close to rank with confidence. The spins lie 8.4 Å or more apart and hardly couple, so they would be paramagnetic at all but the lowest temperatures.", "Without a U, the gap in r²SCAN of a compound with moments on an open d shell can be several times too narrow."]}, "run_times": {"this_property": ["Drawing of randomly displaced supercells: 7 s on 4 vCPUs (AMD EPYC).", "r²SCAN single point, 146 runs (spin-polarised): from 36 s (105 atoms, 12 k-points) to 12 min (175 atoms, 24 k-points) on 16 vCPUs, summing to 6.9 h.", "phono3py and our own script, phonon Boltzmann transport with three-phonon scattering and randomly sampled four-phonon processes, after a fit of force constants to given forces (35 atoms, 125 three-phonon q-points): 34 min on 60 vCPUs (Intel Xeon).", "Together these used 144 vCPU-hours."]}}